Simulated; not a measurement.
{"formula": "Ba5(BO3)3F", "space_group": "Pnma", "property": "the gap in a hybrid that is tuned to an exact condition in this crystal", "method": {"name": "an optimally tuned hybrid, starting from the crystal as relaxed in r²SCAN", "program": "Our DFT code; Quantum ESPRESSO 7.5 and the patched development version 8.0dev_s227 for the tuning; Wannier90 4.0.3", "run_in": "an optimally tuned hybrid with spin–orbit coupling", "in_general": "It is a PBE-based variant of Wing et al.'s hybrid (arXiv:2012.03278). Exact exchange has a share 1/ε∞ at long range. At short range it is tuned until removing an electron from a valence Wannier function costs its level's depth. Elements beyond Ni bring spin–orbit coupling. On 16 simple solids' measured cells, ours missed measured gaps by 0.13 eV on average, 0.4 at worst, allowing for omitted zero-point motion. Quantum ESPRESSO gives the energies, Wannier90 the function, pydefect the images' term and our DFT code the bands. Our own scripts find the share and the function's level and spread, and take spin–orbit coupling and off-mesh edges from a simpler hybrid.", "caveats": ["With r²SCAN's permittivity in place of a hybrid's, this version's gaps lay 0.1 eV under the published method's on average in 16 solids, and 0.3 eV under at most."]}, "notes": ["The crystal as relaxed in r²SCAN was calculated, with no atom moved, in a hybrid based on PBE whose share of exact exchange changes smoothly with the distance between electrons, from one value to another, and is half-way at 1.3 Å. That distance, set by a range parameter of 0.2 per bohr, is held fixed. Quantum ESPRESSO and Wannier90 tuned the share, and our DFT code gave the bands.", "The share at short range was tuned on a Wannier function of the topmost isolated valence bands (15 per formula unit). Of the functions nearest to O, which make up 92% of the levels near the valence top, it had the highest mean level in a first trial. Its centre is 0.36 Å from O, and its spread is 2.80 Å².", "This is the gap of a rigid lattice. Zero-point motion narrows MgO's by 0.5 eV and LiF's by 1.2 (Miglio et al., arXiv:2011.12765; Engel et al., arXiv:2205.04265)."], "values": {"band_gap_by_the_optimally_tuned_hybrid_in_eV": 7.13, "excess_of_the_least_direct_gap_over_the_band_gap_by_the_optimally_tuned_hybrid_in_eV": 0, "tuned_share_of_exact_exchange_at_short_range_in_%": 32.2, "spread_of_the_Wannier_function_that_it's_tuned_on_in_Å²": 2.8}, "structure": {"cell": {"a": 7.634, "b": 14.835, "c": 10.304}, "sites": [["Ba", "4c", 0.2125, 0.25, 0.021], ["Ba", "8d", 0.0258, 0.6103, 0.2525], ["Ba", "8d", 0.2463, 0.1194, 0.3739], ["B", "4c", 0.2212, 0.25, 0.6145], ["B", "8d", 0.1986, 0.0403, 0.0602], ["O", "4c", 0.067, 0.25, 0.5452], ["O", "4c", 0.2194, 0.25, 0.7493], ["O", "4c", 0.3801, 0.25, 0.5507], ["O", "8d", 0.0919, 0.0892, 0.1429], ["O", "8d", 0.2211, 0.0374, 0.6048], ["O", "8d", 0.2252, 0.0681, 0.9332], ["F", "4c", 0.3958, 0.25, 0.2356]], "relaxed_in": "r²SCAN", "starting_structure": "a measured one from the Crystallography Open Database"}, "notes_on_the_results": {"notes": ["At long range the share is 32.9%, the inverse of the electronic permittivity, which by perturbation theory in r²SCAN is 3.04, the mean of the principal values 2.97, 3.05 and 3.09.", "In exact theory, taking an electron out of the highest filled level costs just that level's depth. A solid's bands are too spread out to show whether a hybrid obeys this, so it is asked of the function. In a cell of 144 atoms, with 0.51 eV added for the hole's periodic images, taking the electron out cost 0.10 eV more than the depth at a share of 29%, and 0.03 eV less than the depth at a share of 33%. A straight line through those gives the tuned share, 32.2%. An error of a tenth in the images' term would move that by 1.6 points.", "Band gap in the tuned hybrid, with spin–orbit coupling: 7.13 eV, direct, at Γ. Without the coupling the band gap is the same."]}, "run_times": {"this_calculation": ["Our DFT code, r²SCAN DFPT permittivity and Born charges with their ground state (72 atoms, 12 k-points, further k-points of its own for the field's response): 64 s on 16 vCPUs (AMD EPYC).", "pydefect, image-charge correction: 2 s on 4 vCPUs (AMD EPYC).", "Our DFT code, PBE-based global hybrid single point with band energies (72 atoms, 4 k-points, bands at 6 k-points): 13 min on 32 vCPUs (AMD EPYC).", "Our DFT code, range-separated hybrid single point (72 atoms, 4 k-points): 4.7 min on 32 vCPUs (AMD EPYC).", "Our DFT code, r²SCAN+SOC single point with band energies (72 atoms, 8 k-points, with a search for the band edges over many further k-points): 2.4 min on 16 vCPUs (Intel Xeon).", "Our DFT code, PBE-based global hybrid+SOC single point (72 atoms, 4 k-points): 27 min on 32 vCPUs (Intel Xeon)."]}}